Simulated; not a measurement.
{"formula": "Co2Ni9Ga", "space_group": "P4/mmm", "property": "magnetocrystalline anisotropy and orbital moments", "method": {"name": "r²SCAN with spin–orbit coupling, in the projected form, by second variation, summed by tetrahedra, without the spins' canting", "program": "dft", "known_error": "On 20 ferromagnetic metals in our tests, given their measured structures and orders, it had the measured easy direction for 16 and the anisotropy constant within a factor of two for 10, but another order can reverse its sign. r²SCAN has no unique form for spins that can tilt. On 60 random magnets with small cells, in the DFT code but with smearing, older PAW data and coarser k-meshes, the spin–orbit part in its multicollinear form, which we trust less, differed from the projected form's by a median of 21%, and had the other sign for 6."}, "notes": ["The anisotropy field is 2K/M, the magnetic hardness is √(K/μ₀M²), and the bound on the energy product is for a coercivity as large as that field.", "The anisotropy is for 0 K, and includes the dipolar energy. We haven't tested the orbital moments against measurements.", "An element's sites are numbered as they come in the structure.", "The remaining notes are on the crystal's structure and ground state.", "r²SCAN puts the magnetic metals Cr, Fe and Co too low in energy beside many of their compounds, so one that has been made can seem unstable, most of all where that element is among its competing phases.", "r²SCAN can give a metal moments that are too large, or that the real one lacks, and can choose the wrong order."], "structure": {"cell": {"a": 3.49, "c": 10.623}, "sites": [["Co", "2g", 0, 0, 0.3332], ["Ni", "1c", 0.5, 0.5, 0], ["Ni", "2e", 0, 0.5, 0.5], ["Ni", "2h", 0.5, 0.5, 0.335], ["Ni", "4i", 0, 0.5, 0.1706], ["Ga", "1a", 0, 0, 0]], "relaxed_in": "r²SCAN", "starting_structure": "a calculated one from the Alexandria database"}, "values": {"anisotropy_constant_MJ_per_m3": 0.64, "anisotropy_energy_meV_per_magnetic_atom": 0.051, "easy_axis": "c", "direction_is_clear_of_the_k_point_error": true, "anisotropy_field_T": 1.8, "magnetic_hardness_parameter": 1.02, "bound_on_the_energy_product_kJ_per_m3": 153, "spin_magnetisation_T": 0.88, "orbital_moments_μB": {"spins along c": {"Co": 0.088, "Ni1": 0.018, "Ni2": 0.054, "Ni3": 0.056, "Ni4": 0.039}, "spins along a": {"Co": 0.089, "Ni1": 0.03, "Ni2": 0.048, "Ni3": 0.047, "Ni4": 0.036}}}, "ground_state": {"method": "r²SCAN", "program": "dft", "energy_above_hull_meV_per_atom": 18, "magnetic_order": "ferromagnetic"}, "notes_on_the_results": {"notes": ["Spin–orbit coupling is added to the collinear state by second variation. In r²SCAN the spin moments within atomic spheres are Co 2.08, Ni1 0.48, Ni2 0.83, Ni3 0.85, Ni4 0.64 μB. The magnetic atoms are taken to be those of Co, Ni2, Ni3 and Ni4.", "The easy axis is c. Spins at right angles to it, along a, cost 0.051 meV per magnetic atom more, so K = 0.64 MJ/m³, to within about 0.05 from the k-points and how they are summed.", "In meV per magnetic atom, the energy along a less that along c is made of +0.057 from spin–orbit coupling in second variation with smearing, −0.002 from removing the smearing and −0.004 from the dipolar fields between the atoms (without a sample's shape). Half the change in each element's spin–orbit energy is Co −0.037, Ni +0.095, Ga +0.000. That splits what two elements cause together equally between them, and would add up to the first part if second order were exact.", "Orbital moments are means over a site's atoms, projected on orthogonalised (Löwdin) atomic orbitals, in second variation, and positive where parallel to the atom's spin.", "The dipolar part is summed over the spin density of the run without spin–orbit coupling. It leaves out each atom's field on itself, taking an atom to be all the points that lie nearest to it. With touching spheres as the atoms, it would be −0.005 meV per magnetic atom, in place of −0.004.", "In its projected form, r²SCAN sees the spin density only along the direction that is being tested, so a tilt of the spins away from that direction has no exchange field. Symmetry lets the spins cant when they lie along some of these directions. The projected form leaves out the energy of that canting, which can exceed the whole anisotropy, and reverse its sign.", "The finest k-mesh has 2,304 points. The directions' energies are summed on it by tetrahedra, which have no smearing but converge more slowly with the k-mesh. The density, the spin and orbital moments and the elements' shares have a Gaussian smearing of 0.1 eV. The PAW data and the cutoff, of 561 eV, are the defaults of the DFT code."]}, "run_times": {"this_property": ["r²SCAN single point (12 atoms, 288 k-points, spin-polarised): 98 s on 4 vCPUs (Intel Xeon).", "NumPy and SciPy, dipolar sum over the spin density: 15 s on 4 vCPUs (Intel Xeon).", "r²SCAN single point with force-theorem magnetic anisotropy, continued from the converged state (12 atoms, 288 k-points, 2,304-point k-mesh for the non-self-consistent bands, spin-polarised): 16 min on 4 vCPUs (Intel Xeon).", "Together these used 73 vCPU-minutes."]}}